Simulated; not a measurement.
{"formula": "BeCdSi2As4", "space_group": "I-4", "property": "Seebeck coefficient against doping and temperature", "of": {"carriers": "holes"}, "method": {"name": "Boltzmann equation at a constant relaxation time, on r²SCAN's bands with spin–orbit coupling", "program": "The DFT code and BoltzTraP2 26.3.1", "known_error": "In our only tests with gaps over 1 eV in r²SCAN, on three oxides and TiCoSb, whose gaps reach 2.2 eV, it fell short of all 14 measured coefficients, typically by a third."}, "notes": ["BoltzTraP2 interpolated the bands from 440 k-points that symmetry leaves distinct, and misses further points near the edges by about 1 meV.", "Each mass is that of one parabolic band with as many holes and the same conductivity or Seebeck coefficient.", "The values without an axis are for grains of all orientations side by side.", "While one sign of carrier conducts, the coefficient depends on how the relaxation time changes with energy, and not on its length. The second set of values has scattering in proportion to the density of states, which in doped crystals missed measurements by more, nearly always falling short, and sometimes had the wrong sign.", "Doping only moves the Fermi level in the static crystal's bands, which is crude at 10²¹ per cm³. Phonon drag and polarons are left out, and whether the crystal can be so doped or so heated isn't calculated.", "The remaining notes are on the crystal's structure and ground state.", "The gap in r²SCAN is typically 20 to 30% too narrow, by our tests."], "caution": "Some of these results are doubtful; see the notes after them.", "values": {"net_doping_per_cm3": [1e+18, 1e+19, 1e+20, 1e+21], "seebeck_coefficient_microvolt_per_K": {"300 K": [405, 235, 121, 55], "600 K": [578, 385, 218, 104], "900 K": [672, 476, 290, 143]}, "seebeck_coefficient_with_scattering_by_density_of_states_microvolt_per_K": {"300 K": [273, 108, 43, 7], "600 K": [424, 235, 95, 26], "900 K": [519, 325, 154, 48]}, "seebeck_coefficient_by_axis_microvolt_per_K": {"a": {"300 K": [400, 232, 122, 55], "600 K": [577, 384, 218, 103], "900 K": [671, 475, 290, 141]}, "c": {"300 K": [416, 241, 118, 55], "600 K": [580, 386, 217, 107], "900 K": [674, 478, 292, 147]}}, "conductivity_over_relaxation_time_1e18_per_ohm_m_s": {"300 K": [0.064, 0.59, 5.1, 42], "600 K": [0.051, 0.51, 4.8, 40], "900 K": [0.045, 0.45, 4.3, 37]}, "conductivity_over_relaxation_time_by_axis_1e18_per_ohm_m_s": {"a": {"300 K": [0.068, 0.62, 5.2, 43], "600 K": [0.053, 0.53, 4.9, 41], "900 K": [0.046, 0.46, 4.5, 38]}, "c": {"300 K": [0.057, 0.54, 4.7, 38], "600 K": [0.047, 0.47, 4.4, 37], "900 K": [0.042, 0.41, 4.0, 35]}}, "undoped_seebeck_coefficient_microvolt_per_K": {"900 K": -145}, "undoped_seebeck_coefficient_with_scattering_by_density_of_states_microvolt_per_K": {"900 K": 151}, "undoped_seebeck_coefficient_by_axis_microvolt_per_K": {"a": {"900 K": -148}, "c": {"900 K": -140}}, "undoped_conductivity_over_relaxation_time_1e18_per_ohm_m_s": {"900 K": 0.0024}, "undoped_conductivity_over_relaxation_time_by_axis_1e18_per_ohm_m_s": {"a": {"900 K": 0.0024}, "c": {"900 K": 0.0022}}, "undoped_carriers_of_each_sign_per_cm3": {"900 K": 2.3e+16}, "fermi_level_below_the_valence_band_top_eV": {"300 K": [-0.04, 0.02, 0.12, 0.32], "600 K": [-0.18, -0.06, 0.08, 0.3], "900 K": [-0.35, -0.17, 0.02, 0.27]}, "conductivity_mass_in_electron_masses": {"300 K": [0.44, 0.48, 0.56, 0.68], "600 K": [0.55, 0.56, 0.59, 0.71], "900 K": [0.63, 0.63, 0.65, 0.76]}, "seebeck_mass_in_electron_masses": {"300 K": [0.5, 0.6, 0.98, 1.9], "600 K": [0.96, 1.0, 1.2, 1.9], "900 K": [1.3, 1.4, 1.5, 1.9]}, "highest_power_factor_over_relaxation_time_1e10_W_per_m_K2_s": {"300 K": 12, "600 K": 43, "900 K": 75}, "doping_at_that_power_factor_per_cm3": {"300 K": 1e+21, "600 K": 1e+21, "900 K": 1e+21}, "seebeck_coefficient_at_that_power_factor_microvolt_per_K": {"300 K": 55, "600 K": 104, "900 K": 143}, "with_a_coefficient_of_at_least_100_microvolt_per_K": {"highest_power_factor_over_relaxation_time_1e10_W_per_m_K2_s": {"300 K": 8.4}, "doping_at_that_power_factor_per_cm3": {"300 K": 2e+20}, "seebeck_coefficient_at_that_power_factor_microvolt_per_K": {"300 K": 100}}, "gap_of_these_bands_eV": 1.34}, "structure": {"cell": {"a": 5.594, "c": 10.926}, "sites": [["Be", "2a", 0, 0, 0], ["Cd", "2c", 0, 0.5, 0.25], ["Si", "2b", 0, 0, 0.5], ["Si", "2d", 0, 0.5, 0.75], ["As", "8g", 0.2263, 0.262, 0.8851]], "relaxed_in": "r²SCAN", "starting_structure": "a calculated one from the Open Quantum Materials Database"}, "ground_state": {"method": "r²SCAN", "program": "dft", "energy_above_hull_meV_per_atom": 44, "magnetic_order": "none"}, "notes_on_the_results": {"notes": ["The bands have a gap of 1.34 eV, against a gap of 1.44 eV without spin–orbit coupling.", "Within 0.3 eV of their top, the valence bands have maxima at Γ (one valley) and at Γ (one valley, 0.10 eV lower).", "The undoped values hang on the gap, and the coefficient above all on the assumption that electrons and holes have the same relaxation time. At 900 K the two sets disagree even in its sign, so the bands alone don't settle it. At 900 K they hold only for a perfect crystal, since a real one's defects can outnumber so few carriers. At 300 and 600 K the gap is too wide for the sums to give them.", "The highest power factor is sought among the dopings of 10¹⁷ to 10²¹ per cm³ that give the coefficient the carriers' own sign, and leave the Fermi level within 0.5 eV of the gap. At 300, 600 and 900 K it is still rising at one of those limits. At 300 K its coefficient is under 100 μV/K in size, so the carriers' own conduction of heat would leave a poor thermoelectric."]}, "run_times": {"this_property": ["r²SCAN+SOC single point with band energies, 3 runs (8 atoms, 4×4×4 k-mesh): from 12 s (bands at 39 k-points) to 43 s (bands at 260 k-points) on 16 vCPUs (AMD EPYC), summing to 79 s.", "BoltzTraP2, band interpolation and Boltzmann transport (8 atoms, 16 bands, 440 irreducible k-points): 9 s on 4 vCPUs (AMD EPYC).", "BoltzTraP2, band interpolation and search for valleys (8 atoms, 16 bands, 440 irreducible k-points): 4 s on 4 vCPUs (AMD EPYC).", "Together these used 22 vCPU-minutes."]}}